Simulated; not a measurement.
{"formula": "Nb3Ru4Al", "space_group": "P4/mmm", "property": "Bader charges", "method": {"name": "r²SCAN, with Bader's analysis of the density", "program": "our DFT code", "known_error": "In our tests on over 100 crystals, our DFT code's and VASP's mean charges of an element differed by 0.01 e in the median, and by about 0.3 e at most, in perchlorates, where our DFT code's match a calculation with all the electrons."}, "notes": ["Sites are numbered by element in the order of the structure's list, and are given only where an element's atoms differ by 0.05 e or more.", "A Bader charge is not an oxidation state: in a salt it's usually smaller, and in an alloy it also counts how the atoms share the space.", "Our own script averages the atoms' charges, and gives any maximum of the density on a bond between two like atoms of a non-metal or metalloid to those atoms.", "Electrons between the atoms, as in an electride, count as an atom's unless the density has a maximum there."], "caution": "The crystal's structure or ground state is in some doubt; see the notes after the results.", "structure": {"cell": {"a": 3.086, "c": 12.798}, "sites": [["Nb", "1a", 0, 0, 0], ["Nb", "2g", 0, 0, 0.261], ["Ru", "2h", 0.5, 0.5, 0.1393], ["Ru", "2h", 0.5, 0.5, 0.3827], ["Al", "1b", 0, 0, 0.5]], "relaxed_in": "r²SCAN", "starting_structure": "a calculated one from the Alexandria database"}, "values": {"mean_charges_e": {"Nb": 1.19, "Ru": -1.36, "Al": 1.86}, "charges_of_unlike_sites_e": {"Nb1": 1.06, "Nb2": 1.26, "Ru1": -1.14, "Ru2": -1.58}, "mean_basin_volumes_Å3": {"Nb": 13.0, "Ru": 19.2, "Al": 6.0}}, "ground_state": {"method": "r²SCAN", "program": "our DFT code", "energy_above_hull_meV_per_atom": 87, "magnetic_order": "ferromagnetic", "kind_of_order_is_decided_in_this_method": false}, "notes_on_the_results": {"notes": ["The remaining notes are on the crystal's structure and ground state.", "The magnetic order is undecided, since the lowest states are too close to rank with confidence. DFT often gives a metal weak moments that the real one lacks, so this one's may not be real."]}, "run_times": {"this_property": ["Our DFT code, r²SCAN single point with Bader charges (8 atoms, 784 k-points, spin-polarised): 1.7 min on 4 vCPUs (Intel Xeon)."]}}